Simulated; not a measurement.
{"formula": "LiNbFeSi", "space_group": "F-43m", "property": "relaxed structure and formation energy", "method": {"name": "r²SCAN", "program": "dft", "known_error": "On alloys and other crystals with few anions or none in our tests, it missed measured formation enthalpies by 0.05 eV per atom and volumes by 1.5% on average. Its competing phases and elements may have used any of our builds. Put on one zero, their energies agreed within 0.13 meV per atom in nine of ten, but about one magnetic run in fifty ended in another state."}, "notes": ["A learned potential took the relaxation's first steps, and DFT finished it. No distortion of lower symmetry was looked for, except any that an order of spins or orbitals brings, so the crystal may be unstable against one.", "The hull is built from a list of measured and predicted phases of these elements, in the same method. Most of those were relaxed by a learned potential and then loosely by DFT, which in a few left the potential's cell as it was.", "In our tests the cohesive energies of 22 transition metals missed by 0.4 eV per atom on average, and a compound carries its elements' errors in proportion.", "Our list of phases has no other structure of this formula, so none was compared.", "r²SCAN puts the magnetic metals Cr, Fe and Co too low in energy beside many of their compounds, so one that has been made can seem unstable, most of all where that element is among its competing phases. In our tests, the formation energies of CoSb, Co₂P, Zr₂Co, HfCo₂, FeGe, FeSi and Cr₃Si lay about 0.1 to 0.2 eV per atom above measured ones, but those of Pt's alloys with Cr or Fe (CrPt₃, FePt, FePt₃ and Fe₃Pt) lay about as far below.", "In an intermetallic compound, boride, carbide or silicide of a transition metal, the gap in r²SCAN can be too wide as well as too narrow."], "values": {"formation_energy_eV_per_atom": -0.327, "energy_above_hull_meV_per_atom": 97, "cohesive_energy_eV_per_atom": 4.66, "band_gap_eV": 0.71, "gap_is_direct": false, "least_direct_gap_eV": 1.4, "density_g_per_cm3": 6.29, "volume_Å3_per_atom": 12.12, "magnetic_order": "none", "dimensions_of_bonding": 3, "is_polar": false, "nearest_neighbours_Å": {"Li–Nb": 2.51, "Li–Si": 2.51, "Nb–Fe": 2.51}, "neighbours": {"Li": "4 Nb at 2.51 Å, 4 Si at 2.51 Å and 6 Fe at 2.89 Å", "Nb": "4 Li at 2.51 Å, 4 Fe at 2.51 Å and 6 Si at 2.89 Å", "Fe": "4 Nb at 2.51 Å, 4 Si at 2.51 Å and 6 Li at 2.89 Å", "Si": "4 Li at 2.51 Å, 4 Fe at 2.51 Å and 6 Nb at 2.89 Å"}, "lowest_mixture_of_other_formulas": [{"formula": "NbFeSi", "space_group": "Pnma", "share_of_atoms": 0.75, "formation_energy_eV_per_atom": -0.565, "structure_is_from": "the Materials Project"}, {"formula": "Li", "share_of_atoms": 0.25}], "energy_above_that_mixture_meV_per_atom": 97}, "structure": {"cell": {"a": 5.789}, "sites": [["Li", "4a", 0, 0, 0], ["Nb", "4c", 0.25, 0.25, 0.25], ["Fe", "4b", 0.5, 0.5, 0.5], ["Si", "4d", 0.75, 0.75, 0.75]], "relaxed_in": "r²SCAN", "before_relaxation": {"source": "a calculated one from the Open Quantum Materials Database", "space_group": "F-43m", "cell": {"a": 5.803}, "sites": [["Li", "4a", 0, 0, 0], ["Nb", "4c", 0.25, 0.25, 0.25], ["Fe", "4b", 0.5, 0.5, 0.5], ["Si", "4d", 0.75, 0.75, 0.75]]}}, "notes_on_the_results": {"notes": ["The formation energy is relative to bcc Li, bcc Nb, ferromagnetic bcc Fe and diamond Si.", "No moments survive from a start with parallel spins.", "The band gap is indirect, from L to X. The least direct gap lies at X."]}, "run_times": {"relaxation_and_ground_state": ["The learned potential PET-OMat, first guess at the structure, which DFT may not use (4 atoms): 8 s on 4 vCPUs (AMD EPYC).", "r²SCAN single point, 3 runs (4 atoms): from 4 s (9×9×9 k-mesh) to 7 s (6×6×6 k-mesh, spin-polarised) on 4 vCPUs, summing to 17 s.", "r²SCAN relaxation (4 atoms, 7×7×7 k-mesh, 5 steps): 7 s on 4 vCPUs (Intel Xeon).", "r²SCAN single point with band energies, 2 runs (4 atoms, 432 k-points): 7 s (bands at 20 k-points) and 10 s (bands at 98 k-points) on 4 vCPUs (Intel Xeon).", "Together these used 3.3 vCPU-minutes."]}}